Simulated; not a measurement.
{"formula": "Cs3V5O14", "space_group": "P31m", "property": "refractive index and optical absorption", "method": {"name": "r²SCAN by independent particles, moved to HSE06's gap, without excitons, local fields, phonons or spin–orbit coupling", "program": "dft", "known_error": "In our tests on 54 crystals with direct gaps over 1.2 eV, it missed the refractive index measured below the gap by 3% on average, while Abbe numbers were about a quarter too high, and absorption near the edge was often only half the measured."}, "notes": ["The onsets share the error of HSE06's gap. In our tests on 25 oxides of early transition metals to which it gave 2 to 4 eV, HSE06 missed the measured gap, mostly an edge of absorption, by 0.4 eV on average, and was usually too wide.", "The remaining notes are on the crystal's structure and ground state.", "In our tests on thirteen oxides of pentavalent V, the gap in r²SCAN was from 13% narrower than the measured one to 30% wider, and more often wider."], "values": {"refractive_index_at_long_wavelengths": 2.01, "electronic_permittivity": 4.03, "refractive_index_at_589_nm": 2.1, "refractive_index_at_589_nm_by_polarisation": {"across c": 2.15, "along c": 1.99}, "birefringence_at_long_wavelengths": 0.095, "birefringence_at_589_nm": 0.163, "abbe_number": 13, "onset_of_direct_absorption_at_1_per_μm_eV": 3.55, "onset_above_band_gap_eV": 0.08, "onset_of_direct_absorption_at_10_per_μm_eV": 3.66, "direct_absorption_at_589_nm_per_μm": 0, "efficiency_of_an_ideal_solar_cell_0.5_μm_thick_by_direct_absorption_percent": 1.1}, "structure": {"cell": {"a": 8.666, "c": 5.889}, "sites": [["Cs", "3c", 0.3817, 0, 0], ["V", "2b", "1/3", "2/3", 0.4797], ["V", "3c", 0.7695, 0, 0.4974], ["O", "2b", "1/3", "2/3", 0.7556], ["O", "3c", 0.1667, 0, 0.4442], ["O", "3c", 0.7436, 0, 0.7663], ["O", "6d", 0.1691, 0.7087, 0.3783]], "relaxed_in": "r²SCAN", "starting_structure": "a guess, made by putting other elements into another crystal's structure, and relaxing or resizing it with learned potentials"}, "ground_state": {"method": "r²SCAN", "program": "dft", "energy_above_hull_meV_per_atom": 0, "magnetic_order": "none"}, "notes_on_the_results": {"notes": ["Every transition is moved up by 1.10 eV, which makes the least direct gap 3.55 eV, as in HSE06. The band gap in HSE06 is 3.46 eV, and without phonons nothing is absorbed between the two.", "The transition across r²SCAN's least direct gap, at Γ, is weak: its Kane energy 2|p|²/m is 0.63 eV, as a mean over polarisations (0.94 across c and 0.00 along c). That is summed over the 2 transitions within about 0.03 eV of the lowest. The first transition at that point whose mean Kane energy is 1 eV or more lies 0.26 eV higher.", "Some polarisation reaches 1 per μm at 3.55 eV, and at 3.83 eV all of them do, a spread of 0.29 eV. By axis, it is first reached at 3.55 eV across c and 3.83 eV along c.", "Up to 11 eV, the mean ε₂, smoothed by 0.1 eV, has peaks of 5.6 at 3.8 eV, 3.9 at 5.5 eV, 3.6 at 8.0 eV and 4.0 at 8.8 eV."]}, "run_times": {"this_property": ["HSE06 single point with band energies (22 atoms, 36 k-points, bands at 2 k-points): 67 s on 16 vCPUs (Intel Xeon).", "r²SCAN single point with independent-particle optics (22 atoms, 80 k-points, 190 bands, k·p interpolation between the k-points): 47 s on 4 vCPUs (AMD EPYC).", "r²SCAN single point with independent-particle optics (22 atoms, 80 k-points, 1 k-point for the optics, 59 empty bands): 27 s on 4 vCPUs (AMD EPYC).", "Together these used 23 vCPU-minutes."]}}